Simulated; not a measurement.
{"formula": "SrHg2F8", "space_group": "I422", "property": "refractive index and optical absorption", "method": {"name": "r²SCAN by independent particles, moved to HSE06's gap, without excitons, local fields, phonons or spin–orbit coupling", "program": "dft", "known_error": "We have no test on magnets, and in our tests on 54 other crystals with direct gaps over 1.2 eV, it missed the refractive index measured below the gap by 3% on average."}, "notes": ["Spin–orbit coupling, which is left out, narrows the band gap by an estimated 0.08 eV, and may move the onsets by as much.", "The onsets share the error of HSE06's gap. We have no test on such magnets, and in our tests on 44 magnetic insulators of 3d metals HSE06 missed the measured gap by 0.7 eV on average.", "The remaining notes are on the crystal's structure and ground state.", "r²SCAN can choose the wrong magnetic order, or give one to a crystal that really has none."], "caution": "Some of these results are doubtful; see the notes after them.", "structure": {"cell": {"a": 5.618, "c": 11.589}, "sites": [["Sr", "2a", 0, 0, 0], ["Hg", "4d", 0, 0.5, 0.25], ["F", "16k", 0.1856, 0.2992, 0.8678]], "relaxed_in": "r²SCAN", "starting_structure": "a calculated one from the Alexandria database"}, "values": {"refractive_index_at_long_wavelengths": 1.72, "electronic_permittivity": 2.95, "refractive_index_at_589_nm": 1.83, "refractive_index_at_589_nm_by_polarisation": {"across c": 1.77, "along c": 1.95}, "birefringence_at_long_wavelengths": 0.103, "birefringence_at_589_nm": 0.177, "abbe_number": null, "onset_of_direct_absorption_at_1_per_μm_eV": 2.37, "onset_above_band_gap_eV": 0.02, "onset_of_direct_absorption_at_10_per_μm_eV": 2.38, "direct_absorption_at_589_nm_per_μm": 0, "efficiency_of_an_ideal_solar_cell_0.5_μm_thick_by_direct_absorption_percent": 3.6}, "ground_state": {"method": "r²SCAN", "program": "dft", "energy_above_hull_meV_per_atom": 16, "magnetic_order": "antiferromagnetic"}, "notes_on_the_results": {"notes": ["Every transition is moved up by 1.31 eV, which makes the least direct gap 2.37 eV, as in HSE06. The band gap in HSE06 is 2.35 eV, and without phonons nothing is absorbed between the two.", "The transition across r²SCAN's least direct gap is weak: its Kane energy 2|p|²/m is 0.01 eV, as a mean over polarisations (0.00 across c and 0.04 along c). Several states lie at each end, and the Kane energy is summed over those at one end. The first transition at that point whose mean Kane energy is 1 eV or more lies 2.97 eV higher. But absorption is strong just above that gap, so the transition across the least direct gap doesn't describe the edge.", "Up to 9 eV, the mean ε₂, smoothed by 0.1 eV, has peaks of 2.3 at 4.1 eV and 6.4 at 5.3 eV.", "The mean index doesn't rise from 656 nm to 486, where it is 1.79 and 1.70, so it has no Abbe number.", "Sunlight (AM1.5G) offers 8.2 mA/cm² above the band gap of 2.35 eV, of which a film 500 nm thick on a mirror, with no reflection at its front, absorbs 2.0. With only the radiative loss of a perfect absorber with that gap, a film's efficiency would be 3.6%. That is as uncertain as the absorption near the edge.", "The shift exceeds the gap that it corrects, so the strength of the absorption near the edge is uncertain. Where that absorption is strong, the index is uncertain too, even at long wavelengths. In a magnet one shift for all transitions is crude, and those within an ion's own shell, which colour many such crystals, are missing. If p, d or f levels of Hg form a band edge, spin–orbit coupling mixes them, which can brighten a weak or forbidden transition, though not one that parity forbids.", "The remaining notes are on the crystal's structure and ground state.", "At its size, the gap in r²SCAN is typically 20 to 40% too narrow, by our tests, and can be under half the real one."]}, "run_times": {"this_property": ["HSE06 single point with band energies (22 atoms, 18 k-points, bands at 6 k-points, spin-polarised): 57 s on 16 vCPUs (AMD EPYC).", "r²SCAN single point with independent-particle optics (22 atoms, 100 k-points, 50-point k-mesh for the optics, 191 bands, k·p interpolation between the k-points, spin-polarised): 68 s on 16 vCPUs (Intel Xeon).", "r²SCAN single point with independent-particle optics (22 atoms, 100 k-points, 1 k-point for the optics, 40 empty bands, spin-polarised): 25 s on 16 vCPUs (AMD EPYC).", "Together these used 40 vCPU-minutes."]}}